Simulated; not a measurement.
{"formula": "Sc3Ru2Rh", "space_group": "P4/mmm", "property": "orbital make-up of the electronic states", "method": {"name": "r²SCAN, with Löwdin's projections of the states", "program": "our DFT code", "known_error": "In our tests on 61 crystals, our DFT code and VASP agreed within 0.05 eV on a centre and 1 point on a share nine times in ten, but another choice of orbitals often changes a share by 10 to 60% of itself, and typically moves a centre by 0.1 eV, or by 0.3 for an early metal's d and 0.7 for a metal's p."}, "notes": ["Our DFT code projects the states on free atoms' orbitals, made orthogonal by Löwdin's method, and our own script averages over energy, so counts and shares are approximate.", "A shell's centre is the mean energy of the middle 80% of its filled states, over all its element's atoms, and its marks are the means around their 10% and 90% points. Its count includes its share of the bonds, so a formally empty shell has one too.", "Energies are from the Fermi level, and states are counted down to −12 eV, or −17 for Sc 3d. A shell may have gaps between its marks, so its centre is a mean and needn't be a level. Weight in a distant band can pull a mark far out, and the centre too.", "Densities of states are of both spins, and are converged to about 5%, except beside narrow peaks and in dips. Those at the Fermi level are averaged over about 0.1 eV, so beside a steep edge they take in its tail.", "The rest of the states lies in shells that aren't named, such as most elements' outer s, or in no orbital, as between the atoms. Most metals' empty p shells aren't projected on, so their neighbours' counts and shares take in part of that weight.", "The d shell of Sc is wide enough to take in part of the neighbours' states, so its weight in the filled states and at the Fermi level can be too high."], "structure": {"cell": {"a": 3.199, "c": 9.585}, "sites": [["Sc", "1a", 0, 0, 0], ["Sc", "2g", 0, 0, 0.3294], ["Ru", "2h", 0.5, 0.5, 0.1677], ["Rh", "1d", 0.5, 0.5, 0.5]], "relaxed_in": "r²SCAN", "starting_structure": "a calculated one from the Open Quantum Materials Database"}, "values": {"filled_shells": {"Sc 3d": {"electrons_per_atom": 1.8, "centre_eV": -1.96, "lower_mark_eV": -3.4, "upper_mark_eV": -0.4}, "Ru 4d": {"electrons_per_atom": 7.6, "centre_eV": -1.7, "lower_mark_eV": -3.1, "upper_mark_eV": -0.6}, "Rh 4d": {"electrons_per_atom": 8.4, "centre_eV": -2.41, "lower_mark_eV": -3.5, "upper_mark_eV": -1.2}}, "states_at_the_fermi_level_per_eV_per_atom": 0.52, "mean_states_per_eV_per_atom_in_ranges_from_the_fermi_level": {"−1.5 to 0 eV": 1.26, "−0.3 to 0 eV": 0.64, "0 to 0.3 eV": 0.46, "0 to 1.5 eV": 0.31}, "shares_at_the_fermi_level_percent": {"Sc 3d": 40, "Ru 4d": 25, "Rh 4d": 8, "the rest": 27}, "states_at_the_fermi_level_per_eV_per_atom_of_its_element": {"Sc 3d": 0.42, "Ru 4d": 0.39, "Rh 4d": 0.25}}, "ground_state": {"method": "r²SCAN", "program": "our DFT code", "energy_above_hull_meV_per_atom": 1, "magnetic_order": "none"}, "notes_on_the_results": {"notes": ["Within 1.5 eV of the Fermi level the density of states, per eV and atom and averaged over about 0.1 eV, is highest (1.79) at the lower end of that range. Within 1.5 eV of the Fermi level it is lowest (0.19) at +0.75 eV."]}, "run_times": {"this_property": ["Our DFT code, r²SCAN single point with density of states (6 atoms, 484 k-points, 3,087-point k-mesh for the density of states): 27 s on 4 vCPUs (AMD EPYC)."]}}